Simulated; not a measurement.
{"formula": "Dy3CuGeSe7", "space_group": "P6_3", "property": "point defect", "of": {"defect": "N on Se's site", "site": ["Se", "6c", 0.0931, 0.5719, 0.746]}, "method": {"name": "r²SCAN supercell at one k-point, searched from several starting structures in PBEsol, corrected for its size, and set against HSE06's band edges", "program": "VASP 6.6.1, with our DFT code for the band edges and the permittivity, and pydefect 0.10.1 for the correction", "known_error": "Twenty-four acceptors' levels were 0.26 eV from measured ones on average, and mostly too deep, and localised holes were up to 0.8 eV too deep; formation energies were 0.5 eV off for Schottky and Frenkel pairs, nearly all in halides, and a like calculation of neutral oxygen vacancies was 0.8 eV off."}, "notes": ["Aligned by the mean electrostatic potential, HSE06's valence-band top lies 0.38 eV below r²SCAN's, and its conduction-band bottom 0.18 eV above r²SCAN's, whose gap is 1.48 eV with the supercell's settings. The 4f electrons of Dy are held in the core, so any band edge, level or trapping that they would bring is left out. Unless it is said below, a deep level stays put while those edges move, so its depth changes by that edge's shift.", "N₂ is taken as no richer than at 1000 K and 1 bar, and all else is at 0 K.", "Only the nearest neighbours are listed, so longer bonds may be left out.", "The remaining notes are on the crystal's structure and ground state.", "Dy is calculated as trivalent, with its 4f electrons held in the core, so their moment and levels are left out. Its PAW file is pslibrary's, regenerated with an added f projector that was set by agreement with VASP.", "r²SCAN puts Cu's and Ag's filled d levels too high, so such a compound's gap is typically 0.6 to 1.1 eV too narrow, and can close."], "caution": "Some of these results are doubtful; see the notes after them.", "structure": {"cell": {"a": 10.234, "c": 6.168}, "sites": [["Dy", "6c", 0.1411, 0.3574, 0], ["Cu", "2a", 0, 0, 0.4271], ["Ge", "2b", "1/3", "2/3", 0.5832], ["Se", "2b", "1/3", "2/3", 0.2031], ["Se", "6c", 0.0931, 0.5719, 0.746], ["Se", "6c", 0.107, 0.262, 0.4485]], "relaxed_in": "r²SCAN", "starting_structure": "a measured one from the Crystallography Open Database"}, "values": {"host_band_gap_eV": 2.04, "stable_charges": [0, -1], "further_charges_may_be_stable": true, "transition_levels": [{"charges": "0/-1", "above_valence_band_eV": 0.28, "below_conduction_band_eV": 1.76}], "formation_energy_with_fermi_level_at_valence_band_top_eV": {"0": 2.99, "-1": 3.27}, "formation_energy_with_fermi_level_in_mid_gap_eV": 2.25, "growth_for_these_energies": {"favours_the_defect": "most", "chemical_potentials_from_elements_at_0_K_eV": {"N": -1.03, "Se": -0.48}, "in_equilibrium_with": ["the phases into which the crystal would decompose, in its place", "elemental Ge", "N₂ gas at 1000 K and 1 bar", "solid GeSe₂ from the Materials Project"]}, "unpaired_electrons": {"0": 1, "-1": 0}}, "ground_state": {"method": "r²SCAN", "program": "our DFT code", "energy_above_hull_meV_per_atom": 7, "magnetic_order_without_4f_moments": "none"}, "notes_on_the_results": {"notes": ["Charges from +1 to −1 were calculated, in a supercell of 48 atoms whose images lie 10.2 Å apart. There, at one mean-value k-point, away from Γ, VASP relaxed 13 defect structures with PBEsol, and then, with r²SCAN, the best at each charge that the defect held. A relaxation stops, often at its first step in the second functional, once it is predicted to gain under 4 meV more in the first or 8 meV in the second, and that gain is counted. One that runs out of steps may have up to 50 meV left. The size correction (after Kumagai and Oba) uses a static permittivity of 16.3 to 16.6 by axis. Of three sites it is on the one that is lowest at a charge of −1, by 0.07 and 0.18 eV in PBEsol. Its other charges were started only there, and on another site its levels may differ.", "At the level (0/−1) the hole is localised on a single Cu (one with 3 Se neighbours). Its energy is taken from the orbital that it empties, in the distorted cell with that orbital filled, since r²SCAN would spread it out, and moves with the valence-band top from r²SCAN to HSE06. In our tests holes that spread this far over their neighbours came out 0.2 to 0.3 eV too deep in a cell of the usual size. So this acceptor may really be shallow. It isn't known whether the defect can turn positive, since no starting structure put a second hole into the first one's distortion.", "At a charge of −1, it has 1 Ge at 1.87 Å and 3 Dy at 2.20 to 2.80 Å, where Se had 1 Ge at 2.37 Å and 3 Dy at 2.93 to 3.21 Å, and lies 0.4 Å off the site, and one Dy atom has moved 1.3 Å towards the defect's site. At a charge of 0 the defect has the localised hole. 36% of its orbital is on one Cu, with 29% in all on three Se nearby. The Cu's 3 bonds to Se, of 2.33 to 2.37 Å, shorten by between 0.00 and 0.04 Å.", "These energies put the crystal 7 meV per atom above its competing phases of other formulas, which is within the functional's error, so it is taken as level with them, which narrows the chemical potentials' range or fixes them.", "The following capture's numbers are only for information, and aren't settled, since the carrier is loosely trapped, and in GaN such a one's emission came out 0.8 eV too low. At a charge of 0 the defect can capture an electron from the conduction-band bottom, which frees 1.76 eV. The atoms then move, by 3.3 amu^½ Å in mass-weighted distance, and give 0.24 eV to phonons, so the emission peaks at 1.51 eV. Of that relaxation, 0.11 eV is the correction for the cell's size, mostly for the ions' polarisation beyond it. The motion and its forces are only those within the cell. By the forces that set off that motion, the phonons' mean energy is 18 meV, and so the Huang–Rhys factor is 14. That makes the band 0.15 eV wide at half its height in the cold, and 0.27 eV at 300 K. The two states' parabolas cross 2.4 eV up, which is the classical barrier to capture without light. Any error in HSE06's gap passes into these energies.", "With the Fermi level at the valence-band top, the formation energy is 4.05 eV at a charge of +1. By these runs that charge is never stable, and in a larger cell the defect may not keep it."]}, "run_times": {"this_property": ["Our DFT code, r²SCAN single point (24 atoms, 36 k-points): 47 s on 4 vCPUs (AMD EPYC).", "Our DFT code, HSE06 single point with band energies (24 atoms, 45 k-points, bands at 2 k-points): 5.0 min on 32 vCPUs (AMD EPYC).", "Our DFT code, r²SCAN single point with band energies (24 atoms, 45 k-points, bands at 4 k-points): 56 s on 4 vCPUs (AMD EPYC).", "Our DFT code, r²SCAN DFPT Γ-point phonons, permittivity and Born charges with their ground state (24 atoms, 45 k-points, 288-point k-mesh for the field's response in a reduced basis): 59 min on 16 vCPUs (AMD EPYC).", "pydefect, finite-size charge corrections, 23 runs: 2 to 4 s each on 4 vCPUs (AMD EPYC), summing to 59 s.", "Its runs, timed or not, include those on the perfect crystal, and any on an element, but not those behind its hull of competing phases."]}}